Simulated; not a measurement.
{"formula": "Zr4CoZn3", "space_group": "P4/mmm", "property": "relaxed structure and formation energy", "method": {"name": "r²SCAN", "program": "dft", "known_error": "On magnetic metals in our tests, it missed measured formation enthalpies by 0.08 eV per atom and volumes by 2% on average. Its competing phases and elements may have used any of our builds. Put on one zero, their energies agreed within 0.13 meV per atom in nine of ten, but about one magnetic run in fifty ended in another state."}, "notes": ["A learned potential took the relaxation's first steps, and DFT finished it. No distortion of lower symmetry was looked for, except any that an order of spins or orbitals brings, so the crystal may be unstable against one.", "The hull is built from a list of measured and predicted phases of these elements, in the same method. Most of those were relaxed by a learned potential and then loosely by DFT, which in a few left the potential's cell as it was.", "In our tests the cohesive energies of 22 transition metals missed by 0.4 eV per atom on average, and a compound carries its elements' errors in proportion.", "The states at the Fermi level are averaged over about 0.1 eV.", "A label such as Zr1 counts that element's sites, in the structure's order.", "The formation energy is relative to ω-Zr (lower in r²SCAN than its usual form), ferromagnetic fcc Co (lower in r²SCAN than its usual form) and hcp Zn.", "Our list of phases has no other structure of this formula, so none was compared.", "r²SCAN puts the magnetic metals Cr, Fe and Co too low in energy beside many of their compounds, so one that has been made can seem unstable, most of all where that element is among its competing phases. In our tests, the formation energies of CoSb, Co₂P, Zr₂Co, HfCo₂, FeGe, FeSi and Cr₃Si lay about 0.1 to 0.2 eV per atom above measured ones, but those of Pt's alloys with Cr or Fe (CrPt₃, FePt, FePt₃ and Fe₃Pt) lay about as far below.", "r²SCAN can give a metal moments that are too large, or that the real one lacks, and can choose the wrong order."], "structure": {"cell": {"a": 3.28, "c": 13.328}, "sites": [["Zr", "2g", 0, 0, 0.1182], ["Zr", "2g", 0, 0, 0.3727], ["Co", "1c", 0.5, 0.5, 0], ["Zn", "1d", 0.5, 0.5, 0.5], ["Zn", "2h", 0.5, 0.5, 0.2453]], "relaxed_in": "r²SCAN", "before_relaxation": {"source": "a calculated one from the Alexandria database", "space_group": "P4/mmm", "cell": {"a": 3.292, "c": 13.292}, "sites": [["Zr", "2g", 0, 0, 0.1148], ["Zr", "2g", 0, 0, 0.3714], ["Co", "1c", 0.5, 0.5, 0], ["Zn", "1d", 0.5, 0.5, 0.5], ["Zn", "2h", 0.5, 0.5, 0.2437]]}}, "values": {"formation_energy_eV_per_atom": -0.309, "energy_above_hull_meV_per_atom": 12, "cohesive_energy_eV_per_atom": 4.3, "band_gap_eV": 0.0, "states_at_fermi_level_per_eV_per_atom": 0.5, "unenhanced_sommerfeld_coefficient_mJ_per_K2_per_mol_of_atoms": 1.17, "density_g_per_cm3": 7.18, "volume_Å3_per_atom": 17.92, "magnetic_order": "antiferromagnetic", "kind_of_order_is_decided_in_this_method": true, "net_moment_μB_per_formula_unit": 0.0, "dimensions_of_bonding": 3, "is_polar": false, "nearest_neighbours_Å": {"Zr–Co": 2.8, "Zr–Zn": 2.87}, "neighbours": {"Zr1": "4 Co at 2.80 Å, 4 Zn at 2.87 Å and 6 Zr (1 at 3.15, 4 at 3.28 and 1 at 3.39 Å)", "Zr2": "8 Zn at 2.87 Å and 6 Zr (4 at 3.28 and 2 at 3.39 Å)", "Co": "8 Zr at 2.80 Å, 2 Zn at 3.27 Å and 4 Co at 3.28 Å", "Zn1": "8 Zr at 2.87 Å and 4 Zn at 3.28 Å", "Zn2": "8 Zr at 2.87 Å, 1 Co at 3.27 Å and 4 Zn at 3.28 Å"}, "lowest_mixture_of_other_formulas": [{"formula": "ZrZn", "space_group": "Pm-3m", "share_of_atoms": 0.75, "formation_energy_eV_per_atom": -0.322, "structure_is_from": "the Materials Project"}, {"formula": "ZrCo", "space_group": "Pm-3m", "share_of_atoms": 0.25, "formation_energy_eV_per_atom": -0.318, "structure_is_from": "the Materials Project"}], "energy_above_that_mixture_meV_per_atom": 12}, "run_times": {"relaxation_and_ground_state": ["The learned potential PET-OMat, first guess at the structure, which DFT may not use (8 atoms): 9 s on 4 vCPUs (AMD EPYC).", "r²SCAN single point, 8 runs: from 11 s (8 atoms, 64 k-points, spin-polarised) to 40 s (8 atoms, 676 k-points, spin-polarised) on 4 vCPUs (AMD EPYC), summing to 3.2 min.", "r²SCAN single point, 5 runs (spin-polarised): from 19 s (16 atoms, 144 k-points, light settings) to 37 s (32 atoms, 98 k-points, light settings) on 16 vCPUs (AMD EPYC), summing to 2.0 min.", "r²SCAN relaxation (8 atoms, 256 k-points, spin-polarised, 5 steps): 14 s on 16 vCPUs (AMD EPYC).", "r²SCAN single point with band energies (16 atoms, 338 k-points, bands at 100 k-points, spin-polarised): 33 s on 16 vCPUs (AMD EPYC).", "Together these used 58 vCPU-minutes."]}}